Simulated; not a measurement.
{"formula": "BaSrAuAl", "space_group": "R3m", "property": "plasma frequency and Fermi velocity", "method": {"name": "r²SCAN+rVV10", "program": "The DFT code and BoltzTraP2 26.3.1", "known_error": "In our tests on 28 metals, its plasma frequencies missed the measured ones by 13% in the median and were mostly too high, most of all in the magnets Fe and FeSn, at 1.7 and 2.6 times the measured."}, "notes": ["BoltzTraP2 interpolated the bands from 144 irreducible k-points. The sums over the Fermi surface are at 300 K, without spin–orbit coupling. The plasma frequency is Drude's, unscreened. All electrons are taken to have one mean free path λ, which isn't calculated. Correlations that make electrons heavier are left out.", "These are the figures of the magnetic order that is given, and can change much with that order.", "The remaining notes are on the crystal's structure and ground state.", "r²SCAN+rVV10 can give a metal moments that are too large, or that the real one lacks, and can choose the wrong order."], "caution": "The crystal's structure or ground state is in some doubt; see the notes after the results.", "structure": {"cell": {"a": 4.526, "c": 25.309}, "sites": [["Ba", "3a", 0, 0, 0], ["Sr", "3a", 0, 0, 0.1723], ["Au", "3a", 0, 0, 0.4249], ["Al", "3a", 0, 0, 0.7567]], "relaxed_in": "r²SCAN+rVV10", "starting_structure": "a calculated one from the Alexandria database"}, "values": {"plasma_frequency_eV": 2.87, "rms_fermi_velocity_1e5_m_per_s": 3.83, "resistivity_times_mean_free_path_1e-16_ohm_m2": 27.0, "lowest_plasma_frequency_eV": 2.04, "highest_plasma_frequency_eV": 3.21, "resistivity_times_mean_free_path_along_best_axis_1e-16_ohm_m2": 22.2, "resistivity_times_mean_free_path_along_worst_axis_1e-16_ohm_m2": 47.8, "spin_polarisation_of_current_percent": -13}, "ground_state": {"method": "r²SCAN+rVV10", "program": "dft", "energy_above_hull_meV_per_atom": 64, "magnetic_order": "ferromagnetic", "kind_of_order_is_decided_in_this_method": false}, "notes_on_the_results": {"notes": ["The plasma frequency is 3.21 eV in the ab plane and 2.04 along c, with a root mean square of 2.87.", "The resistivity times λ is 22.2 × 10⁻¹⁶ Ω m² in the ab plane and 47.8 along c, with a harmonic mean of 27.0.", "The mean plasma frequency is 1.90 eV for the majority spin and 2.15 eV for the minority spin, which add in squares. In these sums the two spins have 0.55 and 0.25 states per eV and atom, with root-mean-square velocities of 3.05 and 5.15 × 10⁵ m/s. With one relaxation time, the current's spin polarisation is 13%, in favour of the minority spin.", "The remaining notes are on the crystal's structure and ground state.", "The magnetic order is undecided, since no order with opposed spins was tried."]}, "run_times": {"this_property": ["r²SCAN+rVV10 single point with band energies, 3 runs (4 atoms, 1,728 k-points, spin-polarised): from 22 s (bands at 144 k-points) to 33 s (bands at 320 k-points) on 16 vCPUs (AMD EPYC), summing to 81 s.", "BoltzTraP2, band interpolation and Boltzmann transport, 2 runs (4 atoms, 7 bands): 7 s (144 irreducible k-points) and 8 s (58 irreducible k-points) on 4 vCPUs (AMD EPYC).", "Together these used 23 vCPU-minutes."]}}